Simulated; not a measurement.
{"formula": "Sc6CoBi2", "space_group": "P-62m", "property": "relaxed structure and formation energy", "method": {"name": "r²SCAN", "program": "our DFT code", "known_error": "On magnetic metals in our tests, it missed measured formation enthalpies by 0.08 eV per atom and volumes by 2% on average. Its competing phases and elements may have used one too. Put on one zero, their energies agreed within 0.13 meV per atom in nine of ten, but about one magnetic run in fifty ended in another state."}, "notes": ["A learned potential took the relaxation's first steps, and DFT finished it. No distortion of lower symmetry was looked for, except any that an order of spins or orbitals brings, so the crystal may be unstable against one.", "The values with spin–orbit coupling rest on a further run, with no atom moved and the spins started along c. All the others leave it out. In our tests on six compounds, our DFT code and VASP differed by 0.01 eV per atom on average in the coupling's effect on the formation energy.", "The hull is built from a list of measured and predicted phases of these elements, in the same method. Most of those were relaxed by a learned potential and then loosely by DFT, which in a few left the potential's cell as it was.", "In our tests the cohesive energies of 22 transition metals missed by 0.4 eV per atom on average, and a compound carries its elements' errors in proportion.", "Without spin–orbit coupling, which lowers free atoms of Tl, Pb, Bi and Po, the cohesive energy is too high.", "The states at the Fermi level are averaged over about 0.1 eV.", "A label such as Sc1 counts that element's sites, in the structure's order.", "The formation energy is relative to hcp Sc (ferromagnetic in r²SCAN, unlike the real metal; the moments lower that metal by about 40 meV per Sc atom), ferromagnetic fcc Co (lower in r²SCAN than its usual form) and rhombohedral Bi.", "Our list of phases has no other structure of this formula, so none was compared.", "r²SCAN puts the magnetic metals Cr, Fe and Co too low in energy beside many of their compounds, so one that has been made can seem unstable, most of all where that element is among its competing phases. In our tests, the formation energies of CoSb, Co₂P, Zr₂Co, HfCo₂, FeGe, FeSi and Cr₃Si lay about 0.1 to 0.2 eV per atom above measured ones, but those of Pt's alloys with Cr or Fe (CrPt₃, FePt, FePt₃ and Fe₃Pt) lay about as far below.", "r²SCAN can give a metal moments that are too large, or that the real one lacks, and can choose the wrong order."], "values": {"formation_energy_eV_per_atom": -0.502, "energy_above_hull_meV_per_atom": 8, "cohesive_energy_eV_per_atom": 4.22, "band_gap_eV": 0.0, "states_at_fermi_level_per_eV_per_atom": 0.6, "unenhanced_sommerfeld_coefficient_mJ_per_K2_per_mol_of_atoms": 1.41, "density_g_per_cm3": 6.04, "volume_Å3_per_atom": 22.82, "magnetic_order": "ferromagnetic", "kind_of_order_is_decided_in_this_method": true, "net_moment_μB_per_formula_unit": 3.25, "formation_energy_with_spin_orbit_eV_per_atom": -0.482, "band_gap_with_spin_orbit_eV": 0.0, "states_at_fermi_level_with_spin_orbit_per_eV_per_atom": 0.61, "dimensions_of_bonding": 3, "is_polar": false, "nearest_neighbours_Å": {"Sc–Co": 2.66, "Sc–Bi": 3.07}, "neighbours": {"Sc1": "1 Co at 3.00 Å, 4 Bi at 3.11 Å and 6 Sc (4 at 3.27 and 2 at 3.57 Å)", "Sc2": "2 Co at 2.66 Å (95° apart), 2 Bi at 3.07 Å and 8 Sc (2 at 3.11, 4 at 3.27 and 2 at 3.57 Å)", "Co": "9 Sc (6 at 2.66 and 3 at 3.00 Å) [tricapped trigonal prism]", "Bi": "9 Sc (3 at 3.07 and 6 at 3.11 Å)"}, "shortest_distances_of_other_pairs_Å": {"Co–Co": 3.92, "Bi–Bi": 3.92}, "lowest_mixture_of_other_formulas": [{"formula": "Sc2Bi", "space_group": "P4/nmm", "share_of_atoms": 0.6, "formation_energy_eV_per_atom": -0.66, "structure_is_by_analogy": true}, {"formula": "Sc12Co5Bi", "space_group": "Immm", "share_of_atoms": 0.4, "formation_energy_eV_per_atom": -0.284, "structure_is_from": "OQMD"}], "energy_above_that_mixture_meV_per_atom": 8}, "structure": {"cell": {"a": 7.773, "c": 3.924}, "sites": [["Sc", "3f", 0.3861, 0, 0], ["Sc", "3g", 0.7692, 0, 0.5], ["Co", "1a", 0, 0, 0], ["Bi", "2d", "1/3", "2/3", 0.5]], "relaxed_in": "r²SCAN", "before_relaxation": {"source": "a calculated one, made by putting other elements into a structure from the Materials Project or the Crystallography Open Database and relaxing it with the learned potential PET-OMat", "space_group": "P-62m", "cell": {"a": 7.801, "c": 3.908}, "sites": [["Sc", "3f", 0.3819, 0, 0], ["Sc", "3g", 0.7704, 0, 0.5], ["Co", "1a", 0, 0, 0], ["Bi", "2d", "1/3", "2/3", 0.5]]}}, "notes_on_the_results": {"notes": ["The relaxed crystal is itself among the listed phases, one built by analogy."]}, "run_times": {"relaxation_and_ground_state": ["Our DFT code, r²SCAN single point, 5 runs (9 atoms): from 18 s (250 k-points, light settings) to 62 s (480 k-points, spin-polarised, light settings) on 4 vCPUs (AMD EPYC), summing to 3.2 min.", "Our DFT code, r²SCAN single point, 6 runs (spin-polarised): from 27 s (18 atoms, 5×5×5 k-mesh, light settings) to 2.1 min (36 atoms, 112 k-points) on 16 vCPUs, summing to 6.8 min.", "Our DFT code, r²SCAN relaxation, 3 runs (spin-polarised): from 70 s (9 atoms, 250 k-points, 5 steps) to 6.1 min (36 atoms, 56 k-points, 12 steps) on 16 vCPUs, summing to 8.5 min.", "Our DFT code, r²SCAN single point (18 atoms, 180 k-points, spin-polarised, light settings): 33 s on 16 vCPUs (AMD EPYC).", "Our DFT code, r²SCAN single point with band energies (9 atoms, 637 k-points, bands at 128 k-points, spin-polarised): 35 s on 16 vCPUs (AMD EPYC).", "Our DFT code, r²SCAN single point with density of states (9 atoms, 128 k-points, 1,024-point k-mesh for the density of states, spin-polarised): 24 s on 16 vCPUs (AMD EPYC).", "Our DFT code, r²SCAN+SOC single point with density of states (9 atoms, 128 k-points, 1,024-point k-mesh for the density of states): 2.4 min on 16 vCPUs (AMD EPYC).", "Together these used 5.3 vCPU-hours."]}}